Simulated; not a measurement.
{"formula": "Sm2ThS5", "space_group": "Pnma", "property": "lattice thermal conductivity", "of": {"temperature_K": 300}, "method": {"name": "the phonons' Boltzmann equation with three-phonon, four-phonon and isotope scattering, and wave-like tunnelling between branches, on forces from r²SCAN", "program": "Our DFT code, phono3py 4.13 and FourPhonon 1.3, with our own scripts for the force constants", "known_error": "In our test of r²SCAN near 300 K on 44 crystals that are bonded in three dimensions, it lay typically 13% above single crystals' measured values and 50% above polycrystals', and one in ten was off by a factor of 2."}, "notes": ["The crystal is taken as perfectly ordered, and any mixing of its elements on one kind of site, as in a solid solution, would usually lower the conductivity, and greatly if their masses differ widely.", "The conductivity is a mean over directions, for the perfect lattice as it is at 0 K, whether or not that survives to this temperature.", "The force constants were fitted to the forces in 46 randomly displaced supercells, with Born charges found by perturbation theory in our DFT code with r²SCAN.", "The strongest bonds set the cubic forces' share, which says little of a loosely held atom.", "The carriers' medians are weighted by the heat that each mode carries, and that of the free path needn't be the product of the other two. These medians follow whichever modes still carry the heat, so more scattering can raise them.", "Branches are counted from the lowest at each wavevector.", "The phonons' mesh has 245 wavevectors, and a listed mode's share of the heat is that of all its equivalent wavevectors together. The modes nearest Γ also stand for the longer waves that the mesh misses, so their shares, and those of the lowest frequencies, depend on the mesh.", "Tunnelling between branches is in the conductivity, and is left out of the shares of the heat and of the medians.", "The 4f levels of Sm, which scatter phonons and hold heat in a real crystal, are left out.", "Wavevectors q are in the reciprocal axes of the conventional cell.", "The vibrations are calculated without spin–orbit coupling, which can shift them with such heavy atoms.", "Our tests of these vibrations against measurement had no crystal with a partly filled 4f shell in the core.", "The remaining notes are on the crystal's structure and ground state.", "Sm is calculated as trivalent, with its 4f electrons held in the core, so their moment and levels are left out. Its PAW file is pslibrary's, regenerated with an added f projector that was set by agreement with VASP.", "Sm's empty 4f level may really lie below the conduction band, and narrow the gap.", "The gap in r²SCAN is typically 20 to 30% too narrow, by our tests.", "The ground state's values with spin–orbit coupling are our DFT code's without it, plus the changes that VASP finds in r²SCAN, since our DFT code can't add it with our PAW files that hold 4f electrons in the core."], "caution": "Some of these results are doubtful; see the notes after them.", "values": {"conductivity_W_per_m_K": 1.9, "conductivity_by_axis_W_per_m_K": {"a": 1.7, "b": 2.2, "c": 2.0}, "isotopically_pure_conductivity_W_per_m_K": 2.0, "conductivity_in_100_nm_grains_W_per_m_K": 1.4, "conductivity_by_axis_within_one_100_nm_grain_W_per_m_K": {"a": 1.2, "b": 1.5, "c": 1.4}, "frequency_below_which_heat_is_carried_in_100_nm_grains_cm-1": {"50%": 45, "90%": 127}, "percent_of_heat_by_the_lowest_three_branches_in_100_nm_grains": 62, "lattice_thermal_diffusivity_mm2_per_s": 1.2, "isochoric_heat_capacity_MJ_per_m3_K": 1.67, "heat_carriers": {"median_free_path_nm": 37, "median_speed_km_per_s": 2.3, "median_lifetime_ps": 14, "percent_of_heat_capacity_that_carries_half_the_heat": 0.47}, "frequency_below_which_heat_is_carried_cm-1": {"50%": 36, "90%": 102}, "percent_of_heat_by_frequency_cm-1": {"0 to 20": 15, "20 to 40": 45, "40 to 60": 21, "60 to 80": 5, "80 to 100": 5, "100 to 120": 3, "120 to 140": 2, "140 to 160": 0, "160 to 180": 0, "over 180": 5}, "percent_of_heat_by_branch": {"1": 24, "2": 26, "3": 23, "4": 3, "5": 3, "6": 1, "7 to 96": 19}, "modes_that_carry_the_most_heat": [{"branch": 3, "at": "q = (0, 1/7, 0)", "equivalent_wavevectors": 2, "frequency_cm-1": 28, "speed_km_per_s": 4.8, "lifetime_ps": 43, "percent_of_heat": 4.8}, {"branch": 3, "at": "q = (1/5, 0, 0)", "equivalent_wavevectors": 2, "frequency_cm-1": 23, "speed_km_per_s": 4.0, "lifetime_ps": 44, "percent_of_heat": 3.4}, {"branch": 2, "at": "q = (1/5, 1/7, 1/7)", "equivalent_wavevectors": 8, "frequency_cm-1": 27, "speed_km_per_s": 2.5, "lifetime_ps": 34, "percent_of_heat": 3.3}, {"branch": 1, "at": "q = (1/5, 1/7, 0)", "equivalent_wavevectors": 4, "frequency_cm-1": 19, "speed_km_per_s": 2.3, "lifetime_ps": 65, "percent_of_heat": 2.9}, {"branch": 3, "at": "q = (0, 0, 1/7)", "equivalent_wavevectors": 2, "frequency_cm-1": 28, "speed_km_per_s": 4.4, "lifetime_ps": 26, "percent_of_heat": 2.8}, {"branch": 2, "at": "q = (0, 1/7, 1/7)", "equivalent_wavevectors": 4, "frequency_cm-1": 23, "speed_km_per_s": 2.6, "lifetime_ps": 47, "percent_of_heat": 2.8}, {"branch": 3, "at": "q = (1/5, 1/7, 0)", "equivalent_wavevectors": 4, "frequency_cm-1": 36, "speed_km_per_s": 4.4, "lifetime_ps": 17, "percent_of_heat": 2.7}, {"branch": 3, "at": "q = (1/5, 0, 1/7)", "equivalent_wavevectors": 4, "frequency_cm-1": 37, "speed_km_per_s": 4.0, "lifetime_ps": 19, "percent_of_heat": 2.7}], "heat_capacity_weighted_anharmonic_linewidth_percent_of_frequency": 2.8, "cubic_forces_at_classical_thermal_displacements_percent_of_harmonic": 16, "four_phonon_percent_of_heat_carrying_phonons_scattering": 5, "tunnelling_percent_of_conductivity": 14}, "structure": {"cell": {"a": 12.027, "b": 8.163, "c": 7.53}, "sites": [["Sm", "8d", 0.1791, 0.0013, 0.0139], ["Th", "4c", 0.4911, 0.25, 0.0777], ["S", "4c", 0.2179, 0.25, 0.2958], ["S", "4c", 0.3145, 0.25, 0.8246], ["S", "4c", 0.4993, 0.25, 0.4613], ["S", "8d", 0.1034, 0.0435, 0.6603]], "relaxed_in": "r²SCAN", "starting_structure": "a calculated one from the Materials Project"}, "ground_state": {"method": "r²SCAN", "program": "our DFT code", "energy_above_hull_meV_per_atom": 9, "magnetic_order_without_4f_moments": "none"}, "notes_on_the_results": {"notes": ["The conductivity would be 5% higher without four-phonon scattering, and unchanged in the relaxation-time approximation.", "Our own correction for the longest sound waves, which phono3py's mesh samples poorly, gives 15% of the conductivity.", "The grains' walls are taken to scatter every phonon. The conductivity in grains includes 0.27 W/(m K) of tunnelling, which was calculated again with the walls' scattering added to the modes' widths. The values by axis within one grain include tunnelling.", "Tunnelling isn't calculated again for the mean values without four-phonon scattering and with one isotope of each element, but is held at 0.27 W/(m K).", "By the fitted force constants, the lowest optical mode at Γ is 54 cm⁻¹, moving the atoms mostly along b, with 74% of its kinetic energy on Sm, 14% on S and 12% on Th; and the lowest mode of the waves that double the cell, at q = (1/2, 0, 0), is 33 cm⁻¹, moving the atoms mostly along b, with 50% of its kinetic energy on Sm, 30% on Th and 19% on S. Under 40 cm⁻¹ the fit can be off by tens of cm⁻¹, and can hide a weak instability. A mode can be low because its atoms are heavy, so these shares needn't show which atom is held most loosely.", "A separate calculation of its harmonic spectrum, by frozen waves, found no imaginary mode at its own wavevectors."]}, "run_times": {"this_property": ["Drawing of randomly displaced supercells: 2 s on 4 vCPUs (AMD EPYC).", "Our DFT code, r²SCAN single point, 50 runs: from 24 s (96 atoms, 4 k-points) to 3.2 min (160 atoms, 2×2×2 k-mesh) on 16 vCPUs, summing to 53 min.", "Our DFT code, r²SCAN DFPT permittivity and Born charges with their ground state (32 atoms, 24 k-points, 144-point k-mesh for the field's response in a reduced basis): 10 min on 16 vCPUs (Intel Xeon).", "phono3py and FourPhonon, phonon Boltzmann transport with three-phonon scattering and randomly sampled four-phonon processes, after a fit of force constants to given forces (32 atoms, 245 three-phonon q-points): 7.1 min on 16 vCPUs (AMD EPYC).", "Together these used 19 vCPU-hours."]}}